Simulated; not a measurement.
{"series": "dissociative adsorption, as the site's atoms change (reaction: AsH₂C(CH₃)₃(g) → AsHC(CH₃)₃* + H*; crystal: Si; face: (001)-2×1; cover of the other sites: none; site: neighbouring atoms of two dimers in one row)", "what_changes": "the site's atoms", "about": "These values are gathered from the members' own records, and the series may have further members that aren't given here. A pair of members is compared in the methods that have both. The methods disagree on it if two put it in opposite orders, each by more than any stated margin, and it's otherwise too close to tell if one is within that margin. Signs are counted likewise. A percentage is null where the mean size is within the margin. Agreement between methods doesn't show that they're right.", "quantities": [{"quantity": "the barrier from the lowest earlier minimum on the surface to the saddle, in eV", "methods_and_checks": ["Plane-wave PAW DFT on slabs in the DFT code, with no zero-point terms. A learned potential proposed the structures, r²SCAN+rVV10 converged them, and any other method is a single point on those. This sort of step missed our check against measurements. Against 3 measured activation energies of hydrides' and HCl's sticking on Si(001) and Ge(001), with zero-point terms added and the lowest of our mechanisms for each, r²SCAN+rVV10 was off by 0.33 eV on average (98% of their mean size), and too low in each. On the same structures the error was 0.26 eV (77%) in HSE06-D3(BJ), 0.21 eV (62%) in rev-vdW-DF2, 0.19 eV (57%) in RPBE. An apparent activation energy of sticking is only a rough measure of the saddle's energy from the gas. RPBE has no dispersion term, so can put a state that dispersion binds, as it does a large adsorbed molecule, far too high. The methods' agreement is therefore also counted without it."], "members": [{"member": "at neighbouring atoms of two dimers in one row (bare Ge and bare Ge)", "note": "Its own record lists a doubt.", "r²SCAN+rVV10": 0.48, "HSE06-D3(BJ)": 0.62, "rev-vdW-DF2": 0.5, "RPBE": 0.49}, {"member": "at neighbouring atoms of two dimers in one row (bare Si and bare Ge)", "note": "Its own record lists a doubt.", "r²SCAN+rVV10": 0.43, "HSE06-D3(BJ)": 0.57, "rev-vdW-DF2": 0.44, "RPBE": 0.44}, {"member": "at neighbouring atoms of two dimers in one row (bare Si and bare Si)", "note": "Its own record lists a doubt.", "r²SCAN+rVV10": 0.41, "HSE06-D3(BJ)": 0.49, "rev-vdW-DF2": 0.37, "RPBE": 0.16}], "agreement": {"margin": 0.03, "all methods but RPBE": {"on_each_member's_sign": {"agree": 3, "disagree": 0}, "on_each_pair's_order": {"agree": 2, "disagree": 0, "too_close_to_tell": 1}}, "all methods": {"on_each_member's_sign": {"agree": 3, "disagree": 0}, "on_each_pair's_order": {"agree": 2, "disagree": 0, "too_close_to_tell": 1}}, "HSE06-D3(BJ) against r²SCAN+rVV10": {"on_each_member's_sign": {"agree": 3, "disagree": 0}, "on_each_pair's_order": {"agree": 2, "disagree": 0, "too_close_to_tell": 1}, "mean_difference": 0.12, "mean_absolute_difference_as_percent_of_the_mean_size": 27.3, "mean_absolute_difference_in_changes_between_members_as_percent_of_their_mean_size": 85.7}, "rev-vdW-DF2 against r²SCAN+rVV10": {"on_each_member's_sign": {"agree": 3, "disagree": 0}, "on_each_pair's_order": {"agree": 2, "disagree": 0, "too_close_to_tell": 1}, "mean_difference": -0.00333, "mean_absolute_difference_as_percent_of_the_mean_size": 5.3, "mean_absolute_difference_in_changes_between_members_as_percent_of_their_mean_size": 85.7}, "RPBE against r²SCAN+rVV10": {"on_each_member's_sign": {"agree": 3, "disagree": 0}, "on_each_pair's_order": {"agree": 2, "disagree": 0, "too_close_to_tell": 1}, "mean_difference": -0.0767, "mean_absolute_difference_as_percent_of_the_mean_size": 20.5, "mean_absolute_difference_in_changes_between_members_as_percent_of_their_mean_size": 371.4}}}, {"quantity": "the largest rise on the whole way from the reactants to the products, any desorption included, in eV", "methods_and_checks": ["Plane-wave PAW DFT on slabs in the DFT code, with no zero-point terms. A learned potential proposed the structures, r²SCAN+rVV10 converged them, and any other method is a single point on those. This sort of step missed our check against measurements. Against 3 measured activation energies of hydrides' and HCl's sticking on Si(001) and Ge(001), with zero-point terms added and the lowest of our mechanisms for each, r²SCAN+rVV10 was off by 0.33 eV on average (98% of their mean size), and too low in each. On the same structures the error was 0.26 eV (77%) in HSE06-D3(BJ), 0.21 eV (62%) in rev-vdW-DF2, 0.19 eV (57%) in RPBE. An apparent activation energy of sticking is only a rough measure of the saddle's energy from the gas. RPBE has no dispersion term, so can put a state that dispersion binds, as it does a large adsorbed molecule, far too high. The methods' agreement is therefore also counted without it."], "members": [{"member": "at neighbouring atoms of two dimers in one row (bare Ge and bare Ge)", "note": "Its own record lists a doubt.", "r²SCAN+rVV10": 0.48, "HSE06-D3(BJ)": 0.62, "rev-vdW-DF2": 0.5, "RPBE": 0.49}, {"member": "at neighbouring atoms of two dimers in one row (bare Si and bare Ge)", "note": "Its own record lists a doubt.", "r²SCAN+rVV10": 0.43, "HSE06-D3(BJ)": 0.57, "rev-vdW-DF2": 0.44, "RPBE": 0.44}, {"member": "at neighbouring atoms of two dimers in one row (bare Si and bare Si)", "note": "Its own record lists a doubt.", "r²SCAN+rVV10": 0.41, "HSE06-D3(BJ)": 0.49, "rev-vdW-DF2": 0.37, "RPBE": 0.16}], "agreement": {"margin": 0.03, "all methods but RPBE": {"on_each_member's_sign": {"agree": 3, "disagree": 0}, "on_each_pair's_order": {"agree": 2, "disagree": 0, "too_close_to_tell": 1}}, "all methods": {"on_each_member's_sign": {"agree": 3, "disagree": 0}, "on_each_pair's_order": {"agree": 2, "disagree": 0, "too_close_to_tell": 1}}, "HSE06-D3(BJ) against r²SCAN+rVV10": {"on_each_member's_sign": {"agree": 3, "disagree": 0}, "on_each_pair's_order": {"agree": 2, "disagree": 0, "too_close_to_tell": 1}, "mean_difference": 0.12, "mean_absolute_difference_as_percent_of_the_mean_size": 27.3, "mean_absolute_difference_in_changes_between_members_as_percent_of_their_mean_size": 85.7}, "rev-vdW-DF2 against r²SCAN+rVV10": {"on_each_member's_sign": {"agree": 3, "disagree": 0}, "on_each_pair's_order": {"agree": 2, "disagree": 0, "too_close_to_tell": 1}, "mean_difference": -0.00333, "mean_absolute_difference_as_percent_of_the_mean_size": 5.3, "mean_absolute_difference_in_changes_between_members_as_percent_of_their_mean_size": 85.7}, "RPBE against r²SCAN+rVV10": {"on_each_member's_sign": {"agree": 3, "disagree": 0}, "on_each_pair's_order": {"agree": 2, "disagree": 0, "too_close_to_tell": 1}, "mean_difference": -0.0767, "mean_absolute_difference_as_percent_of_the_mean_size": 20.5, "mean_absolute_difference_in_changes_between_members_as_percent_of_their_mean_size": 371.4}}}, {"quantity": "the saddle's energy from the gas, in eV", "methods_and_checks": ["Plane-wave PAW DFT on slabs in the DFT code, with no zero-point terms. A learned potential proposed the structures, r²SCAN+rVV10 converged them, and any other method is a single point on those. This sort of step missed our check against measurements. Against 3 measured activation energies of hydrides' and HCl's sticking on Si(001) and Ge(001), with zero-point terms added and the lowest of our mechanisms for each, r²SCAN+rVV10 was off by 0.33 eV on average (98% of their mean size), and too low in each. On the same structures the error was 0.26 eV (77%) in HSE06-D3(BJ), 0.21 eV (62%) in rev-vdW-DF2, 0.19 eV (57%) in RPBE. An apparent activation energy of sticking is only a rough measure of the saddle's energy from the gas. RPBE has no dispersion term, so can put a state that dispersion binds, as it does a large adsorbed molecule, far too high. The methods' agreement is therefore also counted without it."], "members": [{"member": "at neighbouring atoms of two dimers in one row (bare Ge and bare Ge)", "note": "Its own record lists a doubt.", "r²SCAN+rVV10": -0.85, "HSE06-D3(BJ)": -0.96, "rev-vdW-DF2": -0.65, "RPBE": 0.09}, {"member": "at neighbouring atoms of two dimers in one row (bare Si and bare Ge)", "note": "Its own record lists a doubt.", "r²SCAN+rVV10": -1.03, "HSE06-D3(BJ)": -1.14, "rev-vdW-DF2": -0.83, "RPBE": -0.08}, {"member": "at neighbouring atoms of two dimers in one row (bare Si and bare Si)", "note": "Its own record lists a doubt.", "r²SCAN+rVV10": -1.18, "HSE06-D3(BJ)": -1.35, "rev-vdW-DF2": -1.02, "RPBE": -0.31}], "agreement": {"margin": 0.03, "all methods but RPBE": {"on_each_member's_sign": {"agree": 3, "disagree": 0}, "on_each_pair's_order": {"agree": 3, "disagree": 0}}, "all methods": {"on_each_member's_sign": {"agree": 2, "disagree": 1}, "on_each_pair's_order": {"agree": 3, "disagree": 0}}, "HSE06-D3(BJ) against r²SCAN+rVV10": {"on_each_member's_sign": {"agree": 3, "disagree": 0}, "on_each_pair's_order": {"agree": 3, "disagree": 0}, "mean_difference": -0.13, "mean_absolute_difference_as_percent_of_the_mean_size": 12.7, "mean_absolute_difference_in_changes_between_members_as_percent_of_their_mean_size": 18.2}, "rev-vdW-DF2 against r²SCAN+rVV10": {"on_each_member's_sign": {"agree": 3, "disagree": 0}, "on_each_pair's_order": {"agree": 3, "disagree": 0}, "mean_difference": 0.187, "mean_absolute_difference_as_percent_of_the_mean_size": 18.3, "mean_absolute_difference_in_changes_between_members_as_percent_of_their_mean_size": 12.1}, "RPBE against r²SCAN+rVV10": {"on_each_member's_sign": {"agree": 2, "disagree": 1}, "on_each_pair's_order": {"agree": 3, "disagree": 0}, "mean_difference": 0.92, "mean_absolute_difference_as_percent_of_the_mean_size": 90.2, "mean_absolute_difference_in_changes_between_members_as_percent_of_their_mean_size": 24.2}}}, {"quantity": "the adsorption energy, in eV", "methods_and_checks": ["Plane-wave PAW DFT on slabs in the DFT code, with no zero-point terms. A learned potential proposed the structures, r²SCAN+rVV10 converged them, and any other method is a single point on those. This sort of step missed our check against measurements. Against 3 measured activation energies of hydrides' and HCl's sticking on Si(001) and Ge(001), with zero-point terms added and the lowest of our mechanisms for each, r²SCAN+rVV10 was off by 0.33 eV on average (98% of their mean size), and too low in each. On the same structures the error was 0.26 eV (77%) in HSE06-D3(BJ), 0.21 eV (62%) in rev-vdW-DF2, 0.19 eV (57%) in RPBE. An apparent activation energy of sticking is only a rough measure of the saddle's energy from the gas. RPBE has no dispersion term, so can put a state that dispersion binds, as it does a large adsorbed molecule, far too high. The methods' agreement is therefore also counted without it."], "members": [{"member": "at neighbouring atoms of two dimers in one row (bare Ge and bare Ge)", "note": "Its own record lists a doubt.", "r²SCAN+rVV10": -1.33, "HSE06-D3(BJ)": -1.58, "rev-vdW-DF2": -1.15, "RPBE": -0.39}, {"member": "at neighbouring atoms of two dimers in one row (bare Si and bare Ge)", "note": "Its own record lists a doubt.", "r²SCAN+rVV10": -1.47, "HSE06-D3(BJ)": -1.72, "rev-vdW-DF2": -1.27, "RPBE": -0.52}, {"member": "at neighbouring atoms of two dimers in one row (bare Si and bare Si)", "note": "Its own record lists a doubt.", "r²SCAN+rVV10": -1.6, "HSE06-D3(BJ)": -1.84, "rev-vdW-DF2": -1.39, "RPBE": -0.47}], "agreement": {"margin": 0.03, "all methods but RPBE": {"on_each_member's_sign": {"agree": 3, "disagree": 0}, "on_each_pair's_order": {"agree": 3, "disagree": 0}}, "all methods": {"on_each_member's_sign": {"agree": 3, "disagree": 0}, "on_each_pair's_order": {"agree": 2, "disagree": 1}}, "HSE06-D3(BJ) against r²SCAN+rVV10": {"on_each_member's_sign": {"agree": 3, "disagree": 0}, "on_each_pair's_order": {"agree": 3, "disagree": 0}, "mean_difference": -0.247, "mean_absolute_difference_as_percent_of_the_mean_size": 16.8, "mean_absolute_difference_in_changes_between_members_as_percent_of_their_mean_size": 3.7}, "rev-vdW-DF2 against r²SCAN+rVV10": {"on_each_member's_sign": {"agree": 3, "disagree": 0}, "on_each_pair's_order": {"agree": 3, "disagree": 0}, "mean_difference": 0.197, "mean_absolute_difference_as_percent_of_the_mean_size": 13.4, "mean_absolute_difference_in_changes_between_members_as_percent_of_their_mean_size": 11.1}, "RPBE against r²SCAN+rVV10": {"on_each_member's_sign": {"agree": 3, "disagree": 0}, "on_each_pair's_order": {"agree": 2, "disagree": 1}, "mean_difference": 1.01, "mean_absolute_difference_as_percent_of_the_mean_size": 68.6, "mean_absolute_difference_in_changes_between_members_as_percent_of_their_mean_size": 70.4}}}, {"quantity": "the reaction energy, in eV", "methods_and_checks": ["Plane-wave PAW DFT on slabs in the DFT code, with no zero-point terms. A learned potential proposed the structures, r²SCAN+rVV10 converged them, and any other method is a single point on those. This sort of step missed our check against measurements. Against 3 measured activation energies of hydrides' and HCl's sticking on Si(001) and Ge(001), with zero-point terms added and the lowest of our mechanisms for each, r²SCAN+rVV10 was off by 0.33 eV on average (98% of their mean size), and too low in each. On the same structures the error was 0.26 eV (77%) in HSE06-D3(BJ), 0.21 eV (62%) in rev-vdW-DF2, 0.19 eV (57%) in RPBE. An apparent activation energy of sticking is only a rough measure of the saddle's energy from the gas. RPBE has no dispersion term, so can put a state that dispersion binds, as it does a large adsorbed molecule, far too high. The methods' agreement is therefore also counted without it."], "members": [{"member": "at neighbouring atoms of two dimers in one row (bare Ge and bare Ge)", "note": "Its own record lists a doubt.", "r²SCAN+rVV10": -1.84, "HSE06-D3(BJ)": -1.94, "rev-vdW-DF2": -1.35, "RPBE": -0.55}, {"member": "at neighbouring atoms of two dimers in one row (bare Si and bare Ge)", "note": "Its own record lists a doubt.", "r²SCAN+rVV10": -2.03, "HSE06-D3(BJ)": -2.13, "rev-vdW-DF2": -1.54, "RPBE": -0.76}, {"member": "at neighbouring atoms of two dimers in one row (bare Si and bare Si)", "note": "Its own record lists a doubt.", "r²SCAN+rVV10": -2.65, "HSE06-D3(BJ)": -2.72, "rev-vdW-DF2": -2.23, "RPBE": -1.28}], "agreement": {"margin": 0.03, "all methods but RPBE": {"on_each_member's_sign": {"agree": 3, "disagree": 0}, "on_each_pair's_order": {"agree": 3, "disagree": 0}}, "all methods": {"on_each_member's_sign": {"agree": 3, "disagree": 0}, "on_each_pair's_order": {"agree": 3, "disagree": 0}}, "HSE06-D3(BJ) against r²SCAN+rVV10": {"on_each_member's_sign": {"agree": 3, "disagree": 0}, "on_each_pair's_order": {"agree": 3, "disagree": 0}, "mean_difference": -0.09, "mean_absolute_difference_as_percent_of_the_mean_size": 4.1, "mean_absolute_difference_in_changes_between_members_as_percent_of_their_mean_size": 3.7}, "rev-vdW-DF2 against r²SCAN+rVV10": {"on_each_member's_sign": {"agree": 3, "disagree": 0}, "on_each_pair's_order": {"agree": 3, "disagree": 0}, "mean_difference": 0.467, "mean_absolute_difference_as_percent_of_the_mean_size": 21.5, "mean_absolute_difference_in_changes_between_members_as_percent_of_their_mean_size": 8.6}, "RPBE against r²SCAN+rVV10": {"on_each_member's_sign": {"agree": 3, "disagree": 0}, "on_each_pair's_order": {"agree": 3, "disagree": 0}, "mean_difference": 1.31, "mean_absolute_difference_as_percent_of_the_mean_size": 60.3, "mean_absolute_difference_in_changes_between_members_as_percent_of_their_mean_size": 12.3}}}]}